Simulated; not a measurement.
{"formula": "BaSn2VF8", "space_group": "P-1", "property": "lattice thermal conductivity", "of": {"temperature_K": 300}, "method": {"name": "the phonons' Boltzmann equation with three-phonon, four-phonon and isotope scattering but none by spins, and wave-like tunnelling between branches, on forces from r²SCAN+U", "program": "The DFT code, phono3py 4.13 and FourPhonon 1.3, with our own scripts for the force constants", "known_error": "In our tests near 300 K, some in PBEsol, crystals that were too anharmonic for this method or had imaginary modes came out at 0.3 to 4 times the measured value."}, "notes": ["The crystal is taken as perfectly ordered, and any mixing of its elements on one kind of site, as in a solid solution, would usually lower the conductivity, and greatly if their masses differ widely.", "The forces are those of the ferromagnetic state that was calculated, at 0 K. Heat that the spins carry is left out, and so is their scattering of phonons. That scattering would lower the lattice's part, above all where the spins are disordered. In our test at 300 K, MnF₂, MnO and MnTe, and NiO and Fe₂O₃ with a U, came out at 0.7 to 1.4 times their measured conductivities, but Cr₂O₃ at 3.4 times.", "An element's sites are numbered in the order in which the structure lists them.", "Wavevectors q are in the reciprocal axes of the conventional cell.", "The values leave out spin–orbit coupling.", "The remaining notes are on the crystal's structure and ground state.", "In our tests on five chlorides and bromides, the gap in r²SCAN with a U was up to 1.5 eV too narrow. We have tested no fluoride, whose gap may be several eV too narrow.", "r²SCAN+U can choose the wrong magnetic order, or give one to a crystal that really has none."], "caution": "Some of these results are doubtful; see the notes after them.", "structure": {"cell": {"a": 4.917, "b": 5.53, "c": 7.271, "alpha": 85.18, "beta": 91.17, "gamma": 84.99}, "sites": [["Ba", "1a", 0, 0, 0], ["Sn", "2i", 0.4878, 0.454, 0.7175], ["V", "1b", 0, 0, 0.5], ["F", "2i", 0.1307, 0.7343, 0.7212], ["F", "2i", 0.1537, 0.2547, 0.6653], ["F", "2i", 0.3159, 0.9301, 0.3205], ["F", "2i", 0.4365, 0.2759, 0.9789]], "relaxed_in": "r²SCAN+U (U = 1 eV on V)", "starting_structure": "a calculated one from the Alexandria database"}, "values": {"conductivity_W_per_m_K": null}, "ground_state": {"method": "r²SCAN+U", "program": "dft", "energy_above_hull_meV_per_atom": 88, "magnetic_order": "ferromagnetic", "kind_of_order_is_decided_in_this_method": false}, "notes_on_the_results": {"notes": ["The conductivity isn't settled, since at 300 K the calculated widths of its phonons are on average 10.4% of their frequencies, and we trust this perturbation theory only up to 8%. The fitted force constants give no imaginary phonon.", "The solution itself came to 1.04 W/(m K), as a mean over directions. That and the figures below may be far off, and count as no values. In our tests, crystals that were too anharmonic mostly came out at 0.4 to 0.9 times their measured conductivities, but CuI at 4 times. The force constants were fitted to the forces in 142 randomly displaced supercells, with Born charges found by perturbation theory with PBEsol+U, on the crystal as relaxed in that, with a U of 2.4 eV on V.", "By direction, the solution came to 0.83 W/(m K) along a, 1.21 along b and 1.10 along c, and its principal values are 0.81, 0.97 and 1.32. The lowest lies 15° from the normal to b and c.", "The heat capacity is 2.28 MJ/(m³ K). In displacements as large as classical thermal motion's, the cubic forces are 24% of the harmonic ones. The strongest bonds set that figure, which says little of a loosely held atom. Over all the modes, most of which carry little heat, the phonons' widths are on average 10.4% of their frequencies. Four-phonon collisions make 20% of the scattering of those that carry the heat.", "Half of the heat is carried by phonons below 39 cm⁻¹, and nine tenths below 284, in a spectrum that reaches 501. Half is carried by free paths of over 4.4 nm, in modes that hold 0.90% of the heat capacity. Half is carried by phonons that are faster than 1.9 km/s, and half by those that live longer than 2.5 ps. These medians follow whichever modes still carry the heat, so more scattering can raise them.", "By frequency, in steps of 50 cm⁻¹ from zero, the shares of the heat are 58, 11, 8, 5, 5, 4, 2 and 3%, with 4% above 400. By branch, counted from the lowest at each wavevector, the first 6 carry 15, 29, 18, 2, 1 and 1%, and the other 30 together 33%.", "These are the 8 modes with the largest shares of the heat on this mesh of 693 wavevectors, each with its number of equivalent wavevectors, its frequency, speed and lifetime, and their joint share: branch 2 at q = (0, 1/9, 0), ×2, 16 cm⁻¹, 2.5 km/s, 29 ps, 3.6%; branch 3 at q = (0, 1/9, 0), ×2, 26 cm⁻¹, 4.2 km/s, 10 ps, 3.3%; branch 3 at q = (0, 0, 1/7), ×2, 27 cm⁻¹, 3.9 km/s, 9.0 ps, 2.5%; branch 2 at q = (1/11, 0, 0), ×2, 15 cm⁻¹, 2.7 km/s, 18 ps, 2.3%; branch 2 at q = (0, 0, 1/7), ×2, 14 cm⁻¹, 2.1 km/s, 26 ps, 2.2%; branch 1 at q = (0, 1/9, 0), ×2, 12 cm⁻¹, 2.0 km/s, 24 ps, 1.9%; branch 3 at q = (0, 1/9, 1/7), ×2, 36 cm⁻¹, 3.9 km/s, 6.8 ps, 1.7%; branch 2 at q = (1/11, 0, −1/7), ×2, 21 cm⁻¹, 2.4 km/s, 16 ps, 1.4%. The modes nearest Γ also stand for the longer waves that the mesh misses, so their shares, and those of the lowest frequencies, depend on the mesh. The four-phonon rates are sampled at random, so the lifetime and share of a mode that is scattered mostly that way can be far off.", "It would be 20% higher without four-phonon scattering, the same with one isotope of each element, and the same by relaxation times, which treat every collision as resisting the flow. Tunnelling between modes gives 40% of it, or 0.42 W/(m K), which is left out of the shares of the heat above. Our own correction for the longest sound waves, which phono3py's mesh samples poorly, gives 9% of the conductivity. In grains of 100 nm, whose walls scatter every phonon, it is 0.95 W/(m K), or 91% as much. That includes 0.42 W/(m K) of tunnelling, which was calculated again with the walls' scattering added to the modes' widths. Of the heat in those grains, tunnelling aside, half is carried below 47 cm⁻¹ and nine tenths below 306, and the lowest three branches carry 57%. With tunnelling, the conductivity within such a grain is 0.78 W/(m K) along a, 1.09 along b and 1.02 along c. Tunnelling isn't calculated again for the mean values without four-phonon scattering and with one isotope of each element, but is held at 0.42 W/(m K).", "By the fitted force constants, the lowest optical mode at Γ is 58 cm⁻¹, with 50% of its kinetic energy on Ba and 35% on F (25% on F4); and the lowest mode of the waves that double the cell, at q = (0, 0, 1/2), is 29 cm⁻¹, with 63% of its kinetic energy on Ba, 25% on Sn and 12% on F. Under 40 cm⁻¹ the fit can be off by tens of cm⁻¹, and can hide a weak instability. A mode can be low because its atoms are heavy, so these shares needn't show which atom is held most loosely.", "At 300 K its phonons are strongly damped. Heat then also shifts their frequencies, which is left out, and can change the value by a third or more.", "A separate calculation of its harmonic spectrum, by frozen waves, found no imaginary mode at its own wavevectors.", "The remaining notes are on the crystal's structure and ground state.", "The magnetic order is undecided, since the lowest states are too close to rank with confidence."]}, "run_times": {"this_property": ["Drawing of randomly displaced supercells: 2 s on 4 vCPUs (Intel Xeon).", "r²SCAN+U single point, 146 runs (spin-polarised): from 12 s (36 atoms, 12 k-points) to 82 s (60 atoms, 2×2×2 k-mesh) on 16 vCPUs, summing to 59 min.", "PBEsol+U single point (12 atoms, 48 k-points, spin-polarised): 13 s on 4 vCPUs (Intel Xeon).", "PBEsol+U single point (12 atoms, 210 k-points, spin-polarised): 15 s on 16 vCPUs (AMD EPYC).", "PBEsol+U relaxation (12 atoms, 48 k-points, spin-polarised, 8 steps): 13 s on 16 vCPUs (AMD EPYC).", "PBEsol+U single point with band energies, 3 runs (12 atoms, 210 k-points, spin-polarised): from 14 s (bands at 15 k-points) to 28 s (bands at 186 k-points) on 16 vCPUs, summing to 60 s.", "PBEsol+U DFPT permittivity and Born charges with their ground state (12 atoms, 120 k-points, further k-points of its own for the field's response, spin-polarised): 74 s on 16 vCPUs (AMD EPYC).", "phono3py and FourPhonon, phonon Boltzmann transport with three-phonon scattering and randomly sampled four-phonon processes, after a fit of force constants to given forces (12 atoms, 693 three-phonon q-points): 8.4 min on 16 vCPUs (AMD EPYC).", "Together these used 19 vCPU-hours."]}}